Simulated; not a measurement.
{"formula": "LaFe2C2", "space_group": "I4/mmm", "property": "magnetic ground state among collinear orders", "method": {"name": "r²SCAN", "program": "dft", "known_error": "On metals of V to Ni other than oxides and halides in our tests, it told rightly whether a magnet has a net moment or is an antiferromagnet in 82 of 96, made strong magnets' net moments 14% too large on average, and gave moments to 13 of 22 that have no magnetic order. Its competing phases and elements may have used any of our builds. Put on one zero, their energies agreed within 0.13 meV per atom in nine of ten, but about one magnetic run in fifty ended in another state."}, "notes": ["The moments are spins alone, and a site's is that within a sphere whose radius is about 0.4 of its atom's shortest bond.", "r²SCAN puts the magnetic metals Cr, Fe and Co too low in energy beside many of their compounds, so one that has been made can seem unstable, most of all where that element is among its competing phases.", "Plain r²SCAN's moments in the antiferromagnetic metals that we tested were about right where the measured ones are large, but 1 to 2 μB too high where those are about 2 μB or less. Plain r²SCAN also gives moments, small or large, to many metals that have no magnetic order."], "caution": "Some of these results are doubtful; see the notes after them.", "values": {"magnetic_order": "antiferromagnetic", "kind_of_order_is_decided_in_this_method": true, "net_moment_μB_per_formula_unit": 0.0, "site_moments_μB": {"Fe": [0.65, -0.65]}, "list_of_orders": [{"order": "the ground state's order (spins opposed in half of the Fe–Fe pairs at 2.43 Å and none at 5.22 Å)", "energy_meV_per_magnetic_atom": -2.9}, {"order": "spins opposed in half of the Fe–Fe pairs at 2.43 Å and half at 5.22 Å (0.5 μB on Fe)", "energy_meV_per_magnetic_atom": -1.5}, {"order": "spins opposed in half of the Fe–Fe pairs at 2.43 Å and all at 5.22 Å (0.5 μB on Fe)", "energy_meV_per_magnetic_atom": -1.4}, {"order": "spins opposed in 1/4 of the Fe–Fe pairs at 2.43 Å and none at 5.22 Å (0.4 μB on Fe)", "energy_meV_per_magnetic_atom": -0.4}, {"order": "parallel spins (0.3 μB on Fe)", "energy_meV_per_magnetic_atom": 0}, {"order": "spins opposed in all of the Fe–Fe pairs at 2.43 Å and none at 5.22 Å", "energy_meV_per_magnetic_atom": 1.6}]}, "structure": {"cell": {"a": 3.429, "c": 10.492}, "sites": [["La", "2a", 0, 0, 0], ["Fe", "4d", 0, 0.5, 0.25], ["C", "4e", 0, 0, 0.3342]], "relaxed_in": "r²SCAN", "starting_structure": "a calculated one from the Alexandria database"}, "ground_state": {"method": "r²SCAN", "program": "dft", "energy_above_hull_meV_per_atom": 123}, "notes_on_the_results": {"notes": ["By their coarse meshes of k-points, the list's energies can be several meV off.", "Spins are opposed in half of the Fe–Fe pairs at 2.42 Å and in all at 3.43 Å. The spins form alternating (110) layers, 2.4 Å apart. DFT often gives a metal weak moments that the real one lacks, so this one's may not be real.", "This is the lowest state found from 16 collinear starts. The list's distances and energies, per Fe, are from rougher runs with fewer k-points, on the structure relaxed from parallel spins. With the two compared states relaxed and with the full k-points, this state lies 7.6 meV per Fe below parallel spins. The list leaves out further states, from +2.0 up.", "In its magnetic order, a distortion strains the crystal by up to 0.6%, which is averaged out in the structure that is given."]}}